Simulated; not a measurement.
{"formula": "BaSnAs2", "space_group": "I4/mcm", "property": "band gap", "method": {"name": "HSE06, without phonons or spin–orbit coupling, but for the values that name the coupling", "program": "dft", "known_error": "In our tests on 27 semiconductors to which it gave under 1 eV, HSE06 missed the measured gap by 0.2 eV on average."}, "notes": ["HSE06's band edges were sought on its k-mesh, at points where the ground state's bands lie at or near their edges, and where its own levels pointed to a narrower gap. So a place that symmetry doesn't fix is usually taken from those bands, and is only rough.", "The change that spin–orbit coupling makes to the gap is from HSE06 made self-consistent with it.", "The gap with the coupling is the one to compare with measurement.", "In our tests on 16 gaps under 4 eV, HSE06 with the coupling was 0.2 eV narrower than measured on average, and it can be 1 eV narrower in an ionic crystal.", "Coordinates of k are in the reciprocal axes of the conventional cell."], "caution": "The crystal's structure or ground state is in some doubt; see the notes after the results.", "values": {"band_gap_eV": 0.28, "gap_type": "indirect", "valence_top_at": "Γ", "conduction_bottom_at": "near k = (0, 0, 0.59)", "least_direct_gap_eV": 1.26, "least_direct_gap_at": "near k = (0.34, 0.34, 0)", "band_gap_with_spin_orbit_eV": 0.13, "least_direct_gap_with_spin_orbit_eV": 1.24}, "structure": {"cell": {"a": 7.981, "c": 7.059}, "sites": [["Ba", "4a", 0, 0, 0.25], ["Sn", "4b", 0, 0.5, 0.25], ["As", "8h", 0.1771, 0.6771, 0]], "relaxed_in": "r²SCAN+rVV10", "starting_structure": "a calculated one, made by putting other elements into a structure from the Materials Project or the Crystallography Open Database and relaxing it with the learned potential PET-OMat"}, "ground_state": {"method": "r²SCAN+rVV10", "program": "dft", "energy_above_hull_meV_per_atom": 1, "band_gap_eV": 0.0, "band_gap_with_spin_orbit_eV": 0.0, "magnetic_order": "none"}, "notes_on_the_results": {"notes": ["The remaining notes are on the crystal's structure and ground state.", "The ground state's bands, in r²SCAN+rVV10, touch or overlap only slightly, and that functional can close a real gap."]}, "run_times": {"this_property": ["HSE06 single point with band energies, 2 runs (8 atoms): 10 s (3×3×3 k-mesh, bands at 1 k-point) and 18 s (4×4×4 k-mesh, bands at 2 k-points) on 16 vCPUs (AMD EPYC).", "HSE06+SOC single point with band energies (8 atoms, 3×3×3 k-mesh, bands at 1 k-point): 51 s on 16 vCPUs (AMD EPYC).", "Together these used 21 vCPU-minutes."]}}